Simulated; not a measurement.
{"formula": "Tl4GeS4", "space_group": "Cc", "property": "relaxed structure and formation energy", "method": {"name": "r²SCAN+rVV10", "program": "our DFT code", "known_error": "On compounds with a large volume per atom in our tests, it missed measured formation enthalpies by 0.06 eV per atom and volumes by 1.7% on average. Its competing phases and elements may have used one too. Put on one zero, their energies agreed within 0.13 meV per atom in nine of ten, but about one magnetic run in fifty ended in another state."}, "notes": ["A learned potential took the relaxation's first steps, and DFT finished it. No distortion of lower symmetry was looked for, except any that an order of spins or orbitals brings, so the crystal may be unstable against one.", "The values with spin–orbit coupling rest on a further run, with no atom moved. All the others leave it out. In our tests on six compounds, our DFT code and VASP differed by 0.01 eV per atom on average in the coupling's effect on the formation energy.", "The hull is built from a list of measured and predicted phases of these elements, in the same method. Most of those were relaxed by a learned potential and then loosely by DFT, which in a few left the potential's cell as it was.", "Without spin–orbit coupling, which lowers free atoms of Tl, Pb, Bi and Po, the cohesive energy is too high.", "A label such as Tl1 counts that element's sites, in the structure's order.", "The formation energy is relative to hcp Tl, diamond Ge and orthorhombic S₈.", "Our list of phases has no other structure of this formula, so none was compared.", "The gap in r²SCAN+rVV10 is typically 20 to 30% too narrow, by our tests.", "With spin–orbit coupling a gap in r²SCAN+rVV10 is usually too narrow, so it needn't be nearer the real one than the gap without."], "values": {"formation_energy_eV_per_atom": -0.496, "energy_above_hull_meV_per_atom": 0, "cohesive_energy_eV_per_atom": 3.36, "band_gap_eV": 1.93, "gap_is_direct": false, "least_direct_gap_eV": 2.1, "density_g_per_cm3": 6.88, "volume_Å3_per_atom": 27.3, "magnetic_order": "none", "formation_energy_with_spin_orbit_eV_per_atom": -0.435, "band_gap_with_spin_orbit_eV": 1.73, "least_direct_gap_with_spin_orbit_eV": 1.9, "dimensions_of_bonding": 3, "is_polar": true, "nearest_neighbours_Å": {"Ge–S": 2.21, "Tl–S": 2.93}, "neighbours": {"Tl1": "5 S at 2.98 to 3.30 Å and 1 Tl at 3.43 Å [1 more S at 3.90 Å]", "Tl2": "6 S at 2.98 to 3.73 Å, 5 Tl at 3.43 to 3.85 Å and 1 Ge at 3.72 Å", "Tl3": "6 S (3 at 3.04 to 3.14 and 3 at 3.60 to 3.68 Å), 3 Tl (1 at 3.55, 1 at 3.78 and 1 at 3.84 Å) and 1 Ge at 3.66 Å [1 more S at 4.27 Å]", "Tl4": "6 S at 2.93 to 3.66 Å and 2 Tl at 3.55 and 3.68 Å [1 more S at 4.17 Å]", "Ge": "4 S (1 at 2.21, 2 at 2.22 and 1 at 2.23 Å) [GeS₄ tetrahedron]", "S1": "1 Ge at 2.22 Å and 5 Tl at 3.02 to 3.36 Å", "S2": "1 Ge at 2.22 Å and 3 Tl (1 at 2.98, 1 at 3.05 and 1 at 3.10 Å)", "S3": "1 Ge at 2.21 Å and 6 Tl at 2.99 to 3.64 Å", "S4": "1 Ge at 2.23 Å and 5 Tl (3 at 2.93 to 3.04 and 2 at 3.56 to 3.60 Å)"}, "shortest_distances_of_other_pairs_Å": {"Tl–Ge": 3.63}, "lowest_mixture_of_other_formulas": [{"formula": "Tl2GeS3", "space_group": "P-1", "share_of_atoms": 0.667, "formation_energy_eV_per_atom": -0.497, "structure_is_from": "the Materials Project"}, {"formula": "Tl2S", "space_group": "P3", "share_of_atoms": 0.333, "formation_energy_eV_per_atom": -0.418, "structure_is_from": "the Materials Project"}], "energy_above_that_mixture_meV_per_atom": -25}, "measured": ["Measured at an unlisted temperature: a = 12.501 Å, b = 11.248 Å, c = 7.608 Å and β = 112.21° (Zeitschrift für Kristallographie 145, 427, 1977; COD 8103540). The relaxed volume is 0.8% smaller. In the measured cell, the relaxed fractional coordinates put every atom within 0.05 Å of its measured place.", "Measured on Tl4GeS4 (phase not stated): band gap 2.1 eV.", "Measured on Tl4GeS4 (monoclinic): density 6.83 g/cm³ (X-ray density).", "Measured on Tl4GeS4 (monoclinic): density 6.74 g/cm³ (directly measured density).", "Measured on Tl4GeS4 (monoclinic): density 6.84 g/cm³ (X-ray density).", "Measured: volume 27.51 Å³/atom (diffraction)."], "structure": {"cell": {"a": 12.585, "b": 11.177, "c": 7.548, "beta": 112.21}, "sites": [["Tl", "4a", 0, 0.007, 0], ["Tl", "4a", 0.0919, 0.2939, 0.9849], ["Tl", "4a", 0.1627, 0.3714, 0.5048], ["Tl", "4a", 0.2978, 0.1136, 0.4102], ["Ge", "4a", 0.3719, 0.2121, 0.9559], ["S", "4a", 0.2009, 0.1444, 0.7662], ["S", "4a", 0.3459, 0.3602, 0.1311], ["S", "4a", 0.4582, 0.2812, 0.7704], ["S", "4a", 0.4701, 0.0606, 0.1367]], "relaxed_in": "r²SCAN+rVV10", "before_relaxation": {"source": "a measured one from the Crystallography Open Database", "space_group": "Cc", "cell": {"a": 12.501, "b": 11.248, "c": 7.608, "beta": 112.21}, "sites": [["Tl", "4a", 0, 0.0044, 0], ["Tl", "4a", 0.0906, 0.2928, 0.9826], ["Tl", "4a", 0.1657, 0.3736, 0.5062], ["Tl", "4a", 0.2972, 0.1119, 0.413], ["Ge", "4a", 0.3739, 0.2115, 0.9585], ["S", "4a", 0.2003, 0.144, 0.77], ["S", "4a", 0.3482, 0.357, 0.135], ["S", "4a", 0.4559, 0.28, 0.772], ["S", "4a", 0.4702, 0.0596, 0.138]]}}, "notes_on_the_results": {"notes": ["Through its 5 to 6 S, each Tl shares faces with 0 to 2 Tl, edges with 4 to 8 Tl and 1 to 3 Ge, and corners with 8 to 14 Tl (Tl–S–Tl 69 to 160°) and 0 to 3 Ge. Through its 4 S, Ge shares edges with 8 Tl, and corners with 7 Tl.", "No moments survive from a start with parallel spins.", "The band gap is indirect, from the zone-boundary point k = (1, 0, 0) to a point near k = (0.38, 0, −0.34). The least direct gap lies at the zone-boundary point k = (0.5, 0.5, 0). Here k is in the reciprocal axes of the conventional cell."]}, "run_times": {"relaxation_and_ground_state": ["Our DFT code, r²SCAN+rVV10 single point (18 atoms, 18 k-points, spin-polarised): 11 s on 16 vCPUs (AMD EPYC).", "Our DFT code, r²SCAN+rVV10 single point (18 atoms, 12 k-points): 11 s on 4 vCPUs (AMD EPYC).", "Our DFT code, r²SCAN+rVV10 relaxation, 2 runs (18 atoms): 15 s (80 k-points, 2 steps) and 21 s (18 k-points, 9 steps) on 16 vCPUs (AMD EPYC).", "Our DFT code, r²SCAN+rVV10 single point with band energies, 4 runs (18 atoms, 24 k-points): from 13 s (bands at 15 k-points) to 29 s (bands at 64 k-points) on 16 vCPUs (AMD EPYC), summing to 85 s.", "Our DFT code, r²SCAN+rVV10+SOC single point with band energies, 2 runs (18 atoms, 12 k-points): 23 s (with a search for the band edges over many further k-points) and 28 s (bands at 11 k-points) on 16 vCPUs (AMD EPYC).", "Together these used 50 vCPU-minutes."]}}